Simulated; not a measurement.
{"formula": "MgSnF6", "space_group": "Fm-3m", "property": "effective masses", "method": {"name": "r²SCAN without spin–orbit coupling or phonons, as the bare bands' conductivity masses, averaged over each edge's carriers at 300 K", "program": "The DFT code and BoltzTraP2 26.3.1", "known_error": "We have no test on bands as narrow as its holes', whose masses depend strongly on the functional, and whose real carriers often hop as small polarons, while in our tests the electrons' masses of 12 semiconductors were 8% off HSE06's."}, "notes": ["The distance to the next band is the least at one k-point, among the states within 0.1 eV of the edge.", "The remaining notes are on the crystal's structure and ground state.", "The gap of a halide in r²SCAN is typically 25 to 35% too narrow, by our tests."], "caution": "The crystal's structure or ground state is in some doubt; see the notes after the results.", "values": {"electron_mass_mₑ": 0.64, "electron_density_of_states_mass_mₑ": 0.63, "effective_density_of_conduction_states_at_300_K_per_cm3": 1.3e+19, "conduction_bottom_at": "Γ", "distance_to_the_next_conduction_band_eV": 4.64, "hole_mass_mₑ": 3.7, "hole_density_of_states_mass_mₑ": 16, "effective_density_of_valence_states_at_300_K_per_cm3": 1.7e+21, "valence_top_at": "Γ", "distance_to_the_next_valence_band_eV": 0.0}, "structure": {"cell": {"a": 7.878}, "sites": [["Mg", "4a", 0, 0, 0], ["Sn", "4b", 0.5, 0.5, 0.5], ["F", "24e", 0.2507, 0, 0]], "relaxed_in": "r²SCAN", "starting_structure": "a calculated one from the Open Quantum Materials Database"}, "ground_state": {"method": "r²SCAN", "program": "dft", "energy_above_hull_meV_per_atom": 12, "magnetic_order": "none"}, "notes_on_the_results": {"notes": ["Three bands meet at the valence top, to within 5 meV.", "The remaining notes are on the crystal's structure and ground state.", "The crystal lies 12 meV per atom above another structure of this formula, one from the Materials Project in space group R-3."]}, "run_times": {"this_property": ["r²SCAN single point with band energies, 4 runs (8 atoms, 4×4×4 k-mesh): from 4 s (bands at 1 k-point) to 9 s (bands at 140 k-points) on 4 vCPUs (AMD EPYC), summing to 26 s.", "r²SCAN single point with band energies, 2 runs (8 atoms, 4×4×4 k-mesh, bands at 320 k-points): 6 s each on 16 vCPUs (AMD EPYC).", "BoltzTraP2, band interpolation and Boltzmann transport (8 atoms, 5 bands, 259 irreducible k-points): 8 s on 4 vCPUs (AMD EPYC).", "Together these used 5.5 vCPU-minutes."]}}